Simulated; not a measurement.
{"formula": "Li2CrV(P2O7)2", "space_group": "P1", "property": "relaxed structure and formation energy", "method": {"name": "r²SCAN+U (U = 1 eV on Cr and 1 eV on V)", "program": "dft", "known_error": "On oxides and halides with a U in our tests, it missed measured formation enthalpies by 0.03 eV per atom and volumes by 1% on average. Its competing phases and elements may have used any of our builds. Put on one zero, their energies agreed within 0.13 meV per atom in nine of ten, but about one magnetic run in fifty ended in another state."}, "notes": ["A learned potential took the relaxation's first steps, and DFT finished it. No distortion of lower symmetry was looked for, except any that an order of spins or orbitals brings, so the crystal may be unstable against one.", "The hull is built from a list of measured and predicted phases of these elements, in the same method. Most of those were relaxed by a learned potential and then loosely by DFT, which in a few left the potential's cell as it was.", "The energies of the metals with a U, and of O₂, F₂ and Cl₂, each have a shift that is fitted to measured formation enthalpies.", "A label such as Li1 counts that element's sites, in the structure's order.", "The formation energy is relative to bcc Li, Cr's fitted energy, V's fitted energy, black P (measured enthalpies usually start from red P or else from white P, which lies higher) and O₂'s fitted energy.", "In our tests on oxides, the gap in r²SCAN with a U missed measured ones by 0.5 eV on average, and was about as often too wide as too narrow.", "r²SCAN+U can choose the wrong magnetic order, or give one to a crystal that really has none."], "caution": "Some of these results are doubtful; see the notes after them.", "values": {"formation_energy_eV_per_atom": -2.562, "energy_above_hull_meV_per_atom": 0, "band_gap_eV": 1.76, "gap_is_direct": false, "least_direct_gap_eV": 1.81, "density_g_per_cm3": 3.02, "volume_Å3_per_atom": 11.63, "magnetic_order": "ferromagnetic", "kind_of_order_is_decided_in_this_method": false, "net_moment_μB_per_formula_unit": 5.0, "dimensions_of_bonding": 3, "is_polar": true, "nearest_neighbours_Å": {"P–O": 1.51, "Li–O": 1.94, "Cr–O": 1.95, "V–O": 1.96}, "neighbours": {"Li1": "4 O at 1.95 to 2.04 Å [LiO₄, with angles of 81 to 173°]", "Li2": "5 O (4 at 1.94 to 2.06 and 1 at 2.77 Å) [2 more O at 3.07 to 3.16 Å]", "Cr": "6 O at 1.95 to 2.01 Å [CrO₆ octahedron, angles 81 to 99°]", "V": "6 O at 1.96 to 2.06 Å [VO₆ octahedron, angles 80 to 101°]", "P1, P2, P3 and P4": "4 O at 1.51 to 1.62 Å", "O1, O5, O12 and O13": "1 P at 1.51 to 1.52 Å, 1 Li at 1.96 to 2.02 Å and 1 V at 2.02 to 2.06 Å", "O2": "1 P at 1.51 Å and 1 V at 1.96 Å (P–O–V 141°)", "O3 and O10": "1 P at 1.51 to 1.52 Å and 1 Cr at 1.95 Å (P–O–Cr 131 to 138°)", "O4, O6, O7 and O14": "1 P at 1.52 Å, 1 Cr at 1.98 to 2.01 Å and 1 Li at 1.94 to 2.06 Å", "O8": "1 P at 1.53 Å, 1 V at 1.96 Å (P–O–V 130°) and 1 Li at 2.77 Å", "O9 and O11": "2 P at 1.59 to 1.62 Å (128° apart)"}, "shortest_distances_of_other_pairs_Å": {"Li–P": 2.89, "Li–Cr": 2.95, "Li–V": 2.95}, "lowest_mixture_of_other_formulas": [{"formula": "LiCrP2O7", "space_group": "P2_1", "share_of_atoms": 0.5, "formation_energy_eV_per_atom": -2.537, "structure_is_from": "the Materials Project"}, {"formula": "LiVP2O7", "space_group": "P2_1", "share_of_atoms": 0.5, "formation_energy_eV_per_atom": -2.587, "structure_is_from": "the Materials Project"}], "energy_above_that_mixture_meV_per_atom": 0}, "structure": {"cell": {"a": 4.804, "b": 6.964, "c": 8.084, "alpha": 89.68, "beta": 89.73, "gamma": 71.1}, "sites": [["Li", "1a", 0, 0, 0], ["Li", "1a", 0.352, 0.6554, 0.4992], ["Cr", "1a", 0.3936, 0.6004, 0.1377], ["V", "1a", 0.9631, 0.0567, 0.6376], ["P", "1a", 0.3935, 0.2421, 0.4181], ["P", "1a", 0.5813, 0.8024, 0.8185], ["P", "1a", 0.7767, 0.8483, 0.316], ["P", "1a", 0.9733, 0.4123, 0.9262], ["O", "1a", 0.047, 0.2098, 0.839], ["O", "1a", 0.1292, 0.1782, 0.4589], ["O", "1a", 0.2445, 0.4692, 0.9624], ["O", "1a", 0.3119, 0.4453, 0.3298], ["O", "1a", 0.3645, 0.8453, 0.6756], ["O", "1a", 0.4262, 0.8157, 0.9848], ["O", "1a", 0.5662, 0.726, 0.3168], ["O", "1a", 0.5776, 0.2439, 0.5709], ["O", "1a", 0.5883, 0.0823, 0.2859], ["O", "1a", 0.7848, 0.4189, 0.079], ["O", "1a", 0.7812, 0.5729, 0.7908], ["O", "1a", 0.781, 0.9332, 0.8172], ["O", "1a", 0.9297, 0.8338, 0.4817], ["O", "1a", 0.9904, 0.8036, 0.1711]], "relaxed_in": "r²SCAN+U (U = 1 eV on Cr and 1 eV on V)", "before_relaxation": {"source": "a calculated one from the Alexandria database", "space_group": "P1", "cell": {"a": 4.883, "b": 7.023, "c": 8.25, "alpha": 89.76, "beta": 89.77, "gamma": 71.62}, "sites": [["Li", "1a", 0, 0, 0], ["Li", "1a", 0.3554, 0.6575, 0.5], ["Cr", "1a", 0.392, 0.6026, 0.1399], ["V", "1a", 0.9653, 0.0587, 0.6397], ["P", "1a", 0.401, 0.2437, 0.421], ["P", "1a", 0.5783, 0.8034, 0.8208], ["P", "1a", 0.7803, 0.8516, 0.3187], ["P", "1a", 0.9648, 0.4154, 0.9284], ["O", "1a", 0.0411, 0.2139, 0.8408], ["O", "1a", 0.1409, 0.1783, 0.4642], ["O", "1a", 0.2319, 0.474, 0.9665], ["O", "1a", 0.3154, 0.4455, 0.3323], ["O", "1a", 0.3628, 0.8433, 0.6803], ["O", "1a", 0.4259, 0.8183, 0.9859], ["O", "1a", 0.5738, 0.7267, 0.3177], ["O", "1a", 0.5861, 0.2503, 0.5697], ["O", "1a", 0.5921, 0.0842, 0.2898], ["O", "1a", 0.7762, 0.4176, 0.0777], ["O", "1a", 0.7758, 0.5747, 0.7942], ["O", "1a", 0.7764, 0.9349, 0.8174], ["O", "1a", 0.9314, 0.8365, 0.4829], ["O", "1a", 0.9933, 0.8099, 0.1764]]}}, "notes_on_the_results": {"notes": ["Through its 4 O, Li1 shares edges with 1 Cr and 1 V, and corners with 4 P. Through its 5 O, Li2 shares edges with 1 Cr, 1 V and 1 P, and corners with 1 V and 3 P. Through its 6 O, Cr shares edges with 2 Li, and corners with 6 P. Through its 6 O, V shares edges with 2 Li, and corners with 1 Li and 6 P. Through its 4 O, each P shares an edge with 0 to 1 Li, and corners with 0 to 3 Li, 1 to 2 Cr, 1 to 2 V and 1 P (P–O–P 128°).", "Another structure of this formula, one from the Materials Project in space group P2_1, is level with the crystal, and has nearly the same volume.", "The magnetic order is undecided, since the lowest states are too close to rank with confidence.", "The gap depends on the order: in r²SCAN+U and on the same k-points, another state, with opposed spins and no net moment, has a gap that is 0.11 eV wider.", "Occupations of the d shells' natural orbitals, out of 1 for each spin, with U = 1 eV on Cr and 1 eV on V: Cr, majority 0.98 × 2, 0.97, 0.28, 0.27 and minority 0.22, 0.21, 0.09, 0.08, 0.07; V, majority 0.99 × 2, 0.24, 0.19, 0.13 and minority 0.20, 0.18, 0.10, 0.06 × 2.", "The electrons with a U may settle in several states, and this is the lowest that a search found in this cell.", "The band gap is indirect, from the zone-boundary point k = (0.5, 0.5, 0.5) to the zone-boundary point k = (0, 0, 0.5). Both edges of the gap belong to the majority spin. The least direct gap within one spin lies at the zone-boundary point k = (0.5, 0.5, 0.5). Here k is in the reciprocal axes of the conventional cell."]}, "run_times": {"relaxation_and_ground_state": ["The learned potential PET-OMat, first guess at the structure, which DFT may not use (22 atoms): 13 s on 4 vCPUs (Intel Xeon).", "r²SCAN+U single point, 32 runs (spin-polarised): from 10 s (44 atoms, 16 k-points, light settings) to 3.5 min (88 atoms, 48 k-points) on 16 vCPUs, summing to 18 min.", "r²SCAN+U single point, 3 runs (22 atoms, light settings): from 21 s (32 k-points) to 22 s (24 k-points, spin-polarised) on 4 vCPUs (AMD EPYC), summing to 64 s.", "r²SCAN+U search for the lowest filling of the orbitals, 2 runs (22 atoms, 12 k-points, spin-polarised, light settings): 24 s to 1.9 min each on 4 vCPUs (AMD EPYC).", "r²SCAN+U relaxation (22 atoms, 48 k-points, spin-polarised, 7 steps): 24 s on 16 vCPUs (AMD EPYC).", "r²SCAN+U single point with band energies, 2 runs (22 atoms, 192 k-points, spin-polarised): 51 s (bands at 82 k-points) and 87 s (bands at 170 k-points) on 16 vCPUs (AMD EPYC).", "Together these used 5.8 vCPU-hours."]}}